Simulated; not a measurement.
{"formula": "LiI·2H2O", "space_group": "P-1", "property": "relaxed structure and formation energy", "method": {"name": "r²SCAN+rVV10", "program": "dft", "known_error": "On layered crystals in our tests, it missed measured formation enthalpies by 0.08 eV per atom and volumes by 1.9% on average. Its competing phases and elements may have used any of our builds. Put on one zero, their energies agreed within 0.13 meV per atom in nine of ten, but about one magnetic run in fifty ended in another state."}, "notes": ["A learned potential took the relaxation's first steps, and DFT finished it. No distortion of lower symmetry was looked for, except any that an order of spins or orbitals brings, so the crystal may be unstable against one.", "The values with spin–orbit coupling rest on a further run, with no atom moved. All the others leave it out.", "The hull is built from a list of measured and predicted phases of these elements, in the same method. Most of those were relaxed by a learned potential and then loosely by DFT, which in a few left the potential's cell as it was.", "The formation energy leaves out zero-point energy, which matters with so much hydrogen.", "A label such as O1 counts that element's sites, in the structure's order.", "The formation energy is relative to bcc Li, O₂ molecules, H₂ molecules and solid I₂.", "Our list of phases has no other structure of this formula, so none was compared.", "The gap in r²SCAN+rVV10 is typically 20 to 30% too narrow, by our tests.", "With spin–orbit coupling a gap in r²SCAN+rVV10 is usually too narrow, so it needn't be nearer the real one than the gap without."], "values": {"formation_energy_eV_per_atom": -1.195, "energy_above_hull_meV_per_atom": 0, "cohesive_energy_eV_per_atom": 3.46, "band_gap_eV": 4.38, "gap_is_direct": true, "least_direct_gap_eV": 4.38, "density_g_per_cm3": 2.78, "volume_Å3_per_atom": 12.67, "magnetic_order": "none", "formation_energy_with_spin_orbit_eV_per_atom": -1.192, "band_gap_with_spin_orbit_eV": 4.15, "least_direct_gap_with_spin_orbit_eV": 4.15, "dimensions_of_bonding": 2, "is_polar": false, "nearest_neighbours_Å": {"O–H": 0.97, "Li–O": 2.02, "H–I": 2.53}, "neighbours": {"Li": "4 O at 2.02 to 2.09 Å, 2 Li at 2.95 and 3.01 Å and 2 I at 3.16 and 3.29 Å [LiO₄I₂ octahedron, uneven bonds, angles 81 to 98°]", "O1 and O2": "2 H at 0.97 to 0.98 Å (103 to 105° apart) and 2 Li at 2.02 to 2.09 Å (Li–O–Li 93 to 94°)", "H1, H2, H3 and H4": "1 O at 0.97 to 0.98 Å, facing 1 I at 2.53 to 2.67 Å (O–H···I 152 to 171°)", "I": "4 H at 2.53 to 2.67 Å (bonded to other atoms) and 2 Li at 3.16 and 3.29 Å (Li–I–Li 99°)"}, "lowest_mixture_of_other_formulas": [{"formula": "LiI·H2O", "space_group": "Pmma", "share_of_atoms": 0.625, "formation_energy_eV_per_atom": -1.234, "structure_is_from": "the Materials Project"}, {"formula": "H2O", "space_group": "R-3", "share_of_atoms": 0.375, "formation_energy_eV_per_atom": -1.067, "structure_is_from": "the Materials Project"}], "energy_above_that_mixture_meV_per_atom": -24}, "measured": ["Measured on LiI(H2O)2 (phase not stated): density 2.607 g/cm³.", "Measured on LiI(H2O)2 (phase not stated): formation enthalpy -212.81 kcal/mol (298 K).", "Measured on LiI(H2O)2 (phase not stated): formation enthalpy -891 kJ/mol (298 K).", "Measured on LiI(H2O)2 (phase not stated): formation enthalpy -213.03 kcal/mol, or -1.1547 eV/atom (298 K)."], "structure": {"cell": {"a": 5.315, "b": 6.759, "c": 6.868, "alpha": 62.84, "beta": 81.92, "gamma": 67.61}, "sites": [["Li", "2i", 0.2023, 0.1001, 0.0137], ["O", "2i", 0.1114, 0.9799, 0.8099], ["O", "2i", 0.4914, 0.2052, 0.8055], ["H", "2i", 0.0758, 0.1056, 0.6601], ["H", "2i", 0.2717, 0.8529, 0.7978], ["H", "2i", 0.444, 0.2408, 0.6576], ["H", "2i", 0.525, 0.3451, 0.7875], ["I", "2i", 0.2424, 0.3672, 0.2777]], "relaxed_in": "r²SCAN+rVV10", "before_relaxation": {"source": "a guess, made by putting other elements into another crystal's structure, and relaxing or resizing it with learned potentials", "space_group": "P-1", "cell": {"a": 5.526, "b": 6.742, "c": 6.903, "alpha": 62.65, "beta": 81.7, "gamma": 66.14}, "sites": [["Li", "2i", 0.2036, 0.0931, 0.016], ["O", "2i", 0.1028, 0.9841, 0.8079], ["O", "2i", 0.4801, 0.2069, 0.8055], ["H", "2i", 0.0704, 0.1142, 0.6602], ["H", "2i", 0.2559, 0.852, 0.7962], ["H", "2i", 0.4415, 0.2379, 0.6585], ["H", "2i", 0.4963, 0.3535, 0.7867], ["I", "2i", 0.2475, 0.3701, 0.2725]]}}, "notes_on_the_results": {"notes": ["Through its 4 O and 2 I, Li shares edges with 3 Li.", "The strongest bonds, judged by their lengths, form layers, and the shortest contact between those is H–I at 2.60 Å. Between atoms other than H it is O–I at 3.55 Å.", "No moments survive from a start with parallel spins.", "The band gap is direct, at Γ."]}, "run_times": {"relaxation_and_ground_state": ["The learned potential PET-MAD, first guess at the structure, which DFT may not use (16 atoms): 17 s on 4 vCPUs (Intel Xeon).", "r²SCAN+rVV10 single point (16 atoms, 60 k-points, spin-polarised): 8 s on 16 vCPUs (AMD EPYC).", "r²SCAN+rVV10 single point (16 atoms, 36 k-points): 7 s on 4 vCPUs (AMD EPYC).", "r²SCAN+rVV10 relaxation, 2 runs (16 atoms): 12 s (60 k-points, 7 steps) and 12 s (210 k-points, 2 steps) on 16 vCPUs.", "r²SCAN+rVV10 single point with band energies, 2 runs (16 atoms, 60 k-points): 5 s (bands at 23 k-points) and 7 s (bands at 148 k-points) on 16 vCPUs (AMD EPYC).", "r²SCAN+rVV10+SOC single point with band energies, 2 runs (16 atoms, 36 k-points): 7 s (bands at 12 k-points) and 7 s (with a search for the band edges over many further k-points) on 16 vCPUs (AMD EPYC).", "Together these used 17 vCPU-minutes."]}}